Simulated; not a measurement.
{"series": "H2O* + O* → 2 OH* on Ir(111)", "what_changes": "the layer that covers the face", "about": "These values are gathered from the members' own records, and the series may have further members that aren't given here. A pair of members is compared in the methods that have both. The methods disagree on it if two put it in opposite orders, each by more than any stated margin, and it's otherwise too close to tell if one is within that margin. Signs are counted likewise. A percentage is null where the mean size is within the margin. Agreement between methods doesn't show that they're right.", "quantities": [{"quantity": "the top above the reactants, in eV", "methods_and_checks": ["Plane-wave PAW DFT. rev-vdW-DF2 made the structures and vibrations, from starts that learned potentials proposed, and r²SCAN+rVV10, optB88-vdW and RPBE are single points on those structures. optB88-vdW is close kin to rev-vdW-DF2, so their agreement shows little. RPBE has no dispersion, so it binds large fragments too weakly, to the slab and to each other. A star marks what is adsorbed. Energies are electronic, with no zero-point energy unless they say so. PET-MAD ran with D3 dispersion. A covered cell keeps its whole layer, and no barrier to getting through that is counted. Against 15 barriers of small molecules on Ru, Rh, Ir and NiAl, derived from measurements (three are those of functionals that match molecular beams, one of them RPBE), the mean absolute error was 0.41 eV (46% of the mean size) in rev-vdW-DF2, 0.50 (55%) in r²SCAN+rVV10, 0.35 (39%) in optB88-vdW and 0.16 (18%) in RPBE. On average rev-vdW-DF2 put the 7 from the gas 0.56 eV (77%) too low, the 5 splittings on the surface 0.29 eV (31%) too low and the 3 recombinations 0.28 eV (22%) too high. In rev-vdW-DF2, 29 differences between them of over 0.2 eV (0.87 on average) were 58% off, and 86% had the right sign. So rev-vdW-DF2 missed our pass mark (0.2 eV and 25%, with differences under 50% off and 85% right in sign). RPBE met it. Trends between faces are barely tested. No measured case had a halogen, a precursor or a large ligand, or was on Mo or a silicide. That check is of clean faces. Among spectators only two values were checked, water's binding among O on Ru and CO's barrier to burning among O on Rh (with 0.44 of a layer, against the measured 0.5), and the mean absolute error was 0.18 eV (20% of the mean size) in rev-vdW-DF2, 0.33 (37%) in r²SCAN+rVV10, 0.18 (21%) in optB88-vdW and 0.27 (30%) in RPBE. These are too few for a pass."], "members": [{"member": "none", "rev-vdW-DF2": 0.28, "r²SCAN+rVV10": 0.3, "optB88-vdW": 0.28, "RPBE": 0.35}, {"member": "O*, 10 in the cell, or 9.7 a nm²", "note": "Its own record lists doubts. ", "rev-vdW-DF2": 0.16, "r²SCAN+rVV10": 0.28, "optB88-vdW": 0.18, "RPBE": 0.19}], "agreement": {"margin": 0.05, "all methods but RPBE": {"on_each_member's_sign": {"agree": 2, "disagree": 0}, "on_each_pair's_order": {"agree": 0, "disagree": 0, "too_close_to_tell": 1}}, "all methods": {"on_each_member's_sign": {"agree": 2, "disagree": 0}, "on_each_pair's_order": {"agree": 0, "disagree": 0, "too_close_to_tell": 1}}, "r²SCAN+rVV10 against rev-vdW-DF2": {"on_each_member's_sign": {"agree": 2, "disagree": 0}, "on_each_pair's_order": {"agree": 0, "disagree": 0, "too_close_to_tell": 1}, "mean_difference": 0.07, "mean_absolute_difference_as_percent_of_the_mean_size": 31.8, "mean_absolute_difference_in_changes_between_members_as_percent_of_their_mean_size": 83.3}, "optB88-vdW against rev-vdW-DF2": {"on_each_member's_sign": {"agree": 2, "disagree": 0}, "on_each_pair's_order": {"agree": 1, "disagree": 0}, "mean_difference": 0.01, "mean_absolute_difference_as_percent_of_the_mean_size": 4.5, "mean_absolute_difference_in_changes_between_members_as_percent_of_their_mean_size": 16.7}, "RPBE against rev-vdW-DF2": {"on_each_member's_sign": {"agree": 2, "disagree": 0}, "on_each_pair's_order": {"agree": 1, "disagree": 0}, "mean_difference": 0.05, "mean_absolute_difference_as_percent_of_the_mean_size": 22.7, "mean_absolute_difference_in_changes_between_members_as_percent_of_their_mean_size": 33.3}}}]}